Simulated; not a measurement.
{"formula": "Ta2NiIr", "space_group": "P4/mmm", "property": "Bader charges", "method": {"name": "r²SCAN, with Bader's analysis of the density", "program": "our DFT code", "known_error": "In our tests on over 100 crystals, our DFT code's and VASP's mean charges of an element differed by 0.01 e in the median, and by about 0.3 e at most, in perchlorates, where our DFT code's match a calculation with all the electrons."}, "notes": ["A Bader charge is not an oxidation state: in a salt it's usually smaller, and in an alloy it also counts how the atoms share the space.", "Our own script averages the atoms' charges, and gives any maximum of the density on a bond between two like atoms of a non-metal or metalloid to those atoms.", "Electrons between the atoms, as in an electride, count as an atom's unless the density has a maximum there.", "The values leave out spin–orbit coupling."], "values": {"mean_charges_e": {"Ta": 1.04, "Ni": -0.5, "Ir": -1.58}, "mean_basin_volumes_Å3": {"Ta": 13.6, "Ni": 12.8, "Ir": 19.9}}, "structure": {"cell": {"a": 3.935, "c": 3.866}, "sites": [["Ta", "2e", 0, 0.5, 0.5], ["Ni", "1a", 0, 0, 0], ["Ir", "1c", 0.5, 0.5, 0]], "relaxed_in": "r²SCAN", "starting_structure": "a calculated one from the Alexandria database"}, "ground_state": {"method": "r²SCAN", "program": "our DFT code", "energy_above_hull_meV_per_atom": 104, "magnetic_order": "none"}, "run_times": {"this_property": ["Our DFT code, r²SCAN single point with Bader charges (4 atoms, 3,528 k-points): 43 s on 4 vCPUs (Intel Xeon)."]}}